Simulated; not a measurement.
{"formula": "CuGa5S8", "space_group": "P-42m", "property": "lattice thermal conductivity", "of": {"temperature_K": 300}, "method": {"name": "the phonons' Boltzmann equation with three-phonon, four-phonon and isotope scattering, and wave-like tunnelling between branches, on forces from r²SCAN", "program": "The DFT code, phono3py 4.13 and FourPhonon 1.3, with our own scripts for the force constants", "known_error": "In our test of r²SCAN near 300 K on 44 crystals that are bonded in three dimensions, it lay typically 13% above single crystals' measured values and 50% above polycrystals', and one in ten was off by a factor of 2."}, "notes": ["The crystal is taken as perfectly ordered, and any mixing of its elements on one kind of site, as in a solid solution, would usually lower the conductivity, and greatly if their masses differ widely.", "The conductivity is a mean over directions, for the perfect lattice as it is at 0 K, whether or not that survives to this temperature.", "The force constants were fitted to the forces in 100 randomly displaced supercells, with Born charges found by perturbation theory with r²SCAN.", "The strongest bonds set the cubic forces' share, which says little of a loosely held atom.", "The carriers' medians are weighted by the heat that each mode carries, and that of the free path needn't be the product of the other two. These medians follow whichever modes still carry the heat, so more scattering can raise them.", "Branches are counted from the lowest at each wavevector.", "The phonons' mesh has 605 wavevectors, and a listed mode's share of the heat is that of all its equivalent wavevectors together. The modes nearest Γ also stand for the longer waves that the mesh misses, so their shares, and those of the lowest frequencies, depend on the mesh.", "Tunnelling between branches is in the conductivity, and is left out of the shares of the heat and of the medians.", "An element's sites are numbered in the order in which the structure lists them.", "Wavevectors q are in the reciprocal axes of the conventional cell.", "The remaining notes are on the crystal's structure and ground state.", "r²SCAN puts Cu's and Ag's filled d levels too high, so such a compound's gap is typically 0.6 to 1.1 eV too narrow, and can close."], "caution": "The crystal's structure or ground state is in some doubt; see the notes after the results.", "structure": {"cell": {"a": 5.2, "c": 10.667}, "sites": [["Cu", "1a", 0, 0, 0], ["Ga", "1b", 0.5, 0.5, 0.5], ["Ga", "4m", 0, 0.5, 0.2459], ["S", "4n", 0.24, 0.24, 0.3822], ["S", "4n", 0.2547, 0.2547, 0.876]], "relaxed_in": "r²SCAN", "starting_structure": "a calculated one, made by putting other elements into a structure from the Materials Project or the Crystallography Open Database and relaxing it with the learned potential PET-OMat"}, "values": {"conductivity_W_per_m_K": 9.6, "conductivity_by_axis_W_per_m_K": {"a": 11, "b": 11, "c": 7.5}, "isotopically_pure_conductivity_W_per_m_K": 9.7, "conductivity_in_100_nm_grains_W_per_m_K": 4.3, "conductivity_by_axis_within_one_100_nm_grain_W_per_m_K": {"a": 5.1, "b": 5.1, "c": 2.8}, "frequency_below_which_heat_is_carried_in_100_nm_grains_cm-1": {"50%": 62, "90%": 119}, "percent_of_heat_by_the_lowest_three_branches_in_100_nm_grains": 57, "lattice_thermal_diffusivity_mm2_per_s": 5.4, "isochoric_heat_capacity_MJ_per_m3_K": 1.79, "heat_carriers": {"median_free_path_nm": 140, "median_speed_km_per_s": 2.6, "median_lifetime_ps": 57, "percent_of_heat_capacity_that_carries_half_the_heat": 0.66}, "frequency_below_which_heat_is_carried_cm-1": {"50%": 42, "90%": 101}, "percent_of_heat_by_frequency_cm-1": {"0 to 20": 13, "20 to 40": 30, "40 to 60": 28, "60 to 80": 13, "80 to 100": 7, "100 to 120": 6, "over 120": 4}, "percent_of_heat_by_branch": {"1": 33, "2": 22, "3": 23, "4": 4, "5": 3, "6": 2, "7 to 42": 14}, "modes_that_carry_the_most_heat": [{"branch": 3, "at": "q = (1/11, 0, 0)", "equivalent_wavevectors": 4, "frequency_cm-1": 27, "speed_km_per_s": 4.5, "lifetime_ps": 170, "percent_of_heat": 6.1}, {"branch": 1, "at": "q = (1/11, 0, 1/5)", "equivalent_wavevectors": 8, "frequency_cm-1": 20, "speed_km_per_s": 2.3, "lifetime_ps": 270, "percent_of_heat": 4.6}, {"branch": 3, "at": "q = (1/11, 0, 1/5)", "equivalent_wavevectors": 8, "frequency_cm-1": 41, "speed_km_per_s": 4.5, "lifetime_ps": 64, "percent_of_heat": 4.1}, {"branch": 3, "at": "q = (0, 0, 1/5)", "equivalent_wavevectors": 2, "frequency_cm-1": 28, "speed_km_per_s": 4.3, "lifetime_ps": 180, "percent_of_heat": 3.3}, {"branch": 1, "at": "q = (1/11, 0, 0)", "equivalent_wavevectors": 4, "frequency_cm-1": 18, "speed_km_per_s": 3.1, "lifetime_ps": 190, "percent_of_heat": 3.3}, {"branch": 2, "at": "q = (1/11, 0, 0)", "equivalent_wavevectors": 4, "frequency_cm-1": 22, "speed_km_per_s": 3.5, "lifetime_ps": 130, "percent_of_heat": 2.8}, {"branch": 2, "at": "q = (1/11, 0, 1/5)", "equivalent_wavevectors": 8, "frequency_cm-1": 30, "speed_km_per_s": 3.4, "lifetime_ps": 63, "percent_of_heat": 2.3}, {"branch": 1, "at": "q = (2/11, 1/11, 0)", "equivalent_wavevectors": 8, "frequency_cm-1": 33, "speed_km_per_s": 3.5, "lifetime_ps": 77, "percent_of_heat": 2.3}], "heat_capacity_weighted_anharmonic_linewidth_percent_of_frequency": 1.0, "cubic_forces_at_classical_thermal_displacements_percent_of_harmonic": 18, "four_phonon_percent_of_heat_carrying_phonons_scattering": 9, "tunnelling_percent_of_conductivity": 2}, "ground_state": {"method": "r²SCAN", "program": "dft", "energy_above_hull_meV_per_atom": 6, "magnetic_order": "none"}, "notes_on_the_results": {"notes": ["The conductivity would be 10% higher without four-phonon scattering, and unchanged in the relaxation-time approximation.", "Our own correction for the longest sound waves, which phono3py's mesh samples poorly, gives 15% of the conductivity.", "The grains' walls are taken to scatter every phonon. The conductivity in grains includes 0.15 W/(m K) of tunnelling, which was calculated again with the walls' scattering added to the modes' widths. The values by axis within one grain include tunnelling.", "By the fitted force constants, the lowest optical mode at Γ is 73 cm⁻¹, moving the atoms mostly perpendicular to c, with 68% of its kinetic energy on Ga (66% on Ga2) and 26% on S (16% on S2 and 11% on S1); and the lowest mode of the waves that double the cell, at Z, is 41 cm⁻¹, moving the atoms mostly perpendicular to c, with 62% of its kinetic energy on Ga (47% on Ga2 and 15% on Ga1) and 34% on S (24% on S1). A mode can be low because its atoms are heavy, so these shares needn't show which atom is held most loosely.", "A separate calculation of its harmonic spectrum, by frozen waves, found no imaginary mode at its own wavevectors.", "The remaining notes are on the crystal's structure and ground state.", "The crystal lies 6 meV per atom above another structure of this formula, one built by analogy with a form of CuIn₅Te₈, in space group C2."]}, "run_times": {"this_property": ["Drawing of randomly displaced supercells: 2 s on 4 vCPUs (AMD EPYC).", "r²SCAN single point, 99 runs: from 14 s (42 atoms, 8 k-points) to 2.4 min (70 atoms, 2×2×2 k-mesh) on 4 vCPUs, summing to 90 min.", "r²SCAN single point, 5 runs: from 13 s (56 atoms, 8 k-points) to 13 s (42 atoms, 12 k-points) on 16 vCPUs, summing to 65 s.", "r²SCAN DFPT permittivity and Born charges with their ground state (14 atoms, 75 k-points, further k-points of its own for the field's response): 59 s on 4 vCPUs (AMD EPYC 9R45).", "phono3py and FourPhonon, phonon Boltzmann transport with three-phonon scattering and randomly sampled four-phonon processes, after a fit of force constants to given forces (14 atoms, 605 three-phonon q-points): 3.8 min on 16 vCPUs (AMD EPYC).", "Together these used 7.3 vCPU-hours."]}}